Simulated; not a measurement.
{"formula": "Ba3SnO4", "space_group": "Pmn2_1", "property": "band gap under pressure", "method": {"name": "r²SCAN, from cells of slightly less and more volume with the shape and atoms relaxed, at 0 K", "program": "dft", "known_error": "In our tests of r²SCAN on nine mostly stiff crystals without moments, the gap's dE/d ln V was on average 1.0 eV from the measured one and its dE/dP 7 meV per GPa, though a soft crystal's error per GPa can be many times that."}, "notes": ["The slopes leave out spin–orbit coupling, which can change them.", "The remaining notes are on the crystal's structure and ground state.", "The gap in r²SCAN is typically 20 to 30% too narrow, by our tests."], "caution": "Some of these results are doubtful; see the notes after them.", "structure": {"cell": {"a": 10.451, "b": 5.561, "c": 5.574}, "sites": [["Ba", "2a", 0, 0.2431, 0], ["Ba", "4b", 0.2506, 0.7486, 0.0081], ["Sn", "2a", 0, 0.7514, 0.5087], ["O", "2a", 0, 0.1163, 0.4806], ["O", "2a", 0, 0.7357, 0.8742], ["O", "4b", 0.2491, 0.2394, 0.022]], "relaxed_in": "r²SCAN", "starting_structure": "a calculated one from the Alexandria database"}, "values": {"gap_slope_with_pressure_meV_per_GPa": -55.8, "gap_slope_with_log_volume_eV": 3.24, "least_direct_gap_slope_with_log_volume_eV": 1.14, "hydrostatic_bulk_modulus_GPa": 58.1}, "ground_state": {"method": "r²SCAN", "program": "dft", "energy_above_hull_meV_per_atom": 74, "band_gap_eV": 2.3, "band_gap_with_spin_orbit_eV": 2.31, "magnetic_order": "none"}, "notes_on_the_results": {"notes": ["With 2% less and more volume (steps of 0.02 in ln V), and the shape and atoms relaxed, the pressure changes by +1.23 and −1.10 GPa, which is a bulk modulus of 58.1 GPa. Each 1% of volume changes a by 0.49%, b by 0.23% and c by 0.28%.", "The r²SCAN gap changes by −64 meV when squeezed and by +66 meV when stretched, so dE/d ln V is 3.24 eV and dE/dP is −55.8 meV per GPa.", "The least direct gap changes by −21 meV when squeezed and by +25 meV when stretched, so its dE/d ln V is 1.14 eV and its dE/dP is −19.6 meV per GPa.", "A small strain leads to a lower energy, so the structure may be unstable, and these results are for it with its symmetry kept.", "The remaining notes are on the crystal's structure and ground state.", "The crystal's relaxation moved far from the starting structure."]}, "run_times": {"this_property": ["r²SCAN relaxation in a fixed cell, 6 runs (16 atoms, 144 k-points): from 14 s (1 step) to 45 s (6 steps) on 16 vCPUs (AMD EPYC), summing to 2.9 min.", "r²SCAN single point with band energies, 3 runs (16 atoms, 36 k-points, bands at 23 k-points): 19 to 21 s each on 4 vCPUs (AMD EPYC), summing to 59 s.", "Together these used 50 vCPU-minutes."]}}